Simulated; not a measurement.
{"formula": "C20H14MnO10", "space_group": "P-1", "property": "relaxed structure and formation energy", "method": {"name": "r²SCAN+rVV10", "program": "dft", "known_error": "On molecular and organic crystals with hydrogen in our tests, none with a Hubbard U, it put 14 formation energies 0.1 eV per atom below their measured enthalpies, and made volumes 5% too small, on average. Its competing phases and elements may have used any of our builds. Put on one zero, their energies agreed within 0.13 meV per atom in nine of ten, but about one magnetic run in fifty ended in another state."}, "notes": ["The hull is built from a list of measured and predicted phases of these elements, in the same method. Most of those were relaxed by a learned potential and then loosely by DFT, which in a few left the potential's cell as it was.", "In our tests the cohesive energies of 22 transition metals missed by 0.4 eV per atom on average, and a compound carries its elements' errors in proportion.", "The formation energy leaves out zero-point energy, which matters with so much hydrogen.", "The cohesive energy is relative to free atoms, and not to free molecules.", "An organic compound can lie far above the hull and still keep, since its bonds change only over high barriers.", "The groups are judged by their atoms' distances, and leave out bonds to metals.", "A label such as H1 counts that element's sites, in the structure's order.", "The formation energy is relative to antiferromagnetic δ-Mn (lower in r²SCAN+rVV10 than its usual form), H₂ molecules, graphite and O₂ molecules.", "Our list of phases has no other structure of this formula, so none was compared.", "Without a U, the gap in r²SCAN+rVV10 of a compound with moments on an open d shell can be several times too narrow.", "r²SCAN+rVV10 can choose the wrong magnetic order, or give one to a crystal that really has none."], "caution": "Some of these results are doubtful; see the notes after them.", "values": {"formation_energy_eV_per_atom": -0.504, "energy_above_hull_meV_per_atom": 192, "cohesive_energy_eV_per_atom": 5.37, "band_gap_eV": 0.78, "gap_is_direct": true, "least_direct_gap_eV": 0.78, "density_g_per_cm3": 1.86, "volume_Å3_per_atom": 9.33, "magnetic_order": "ferromagnetic", "kind_of_order_is_decided_in_this_method": false, "net_moment_μB_per_formula_unit": 5.0, "covalent_groups_of_non_metals_per_formula_unit": {"H2O": 2, "C10H5O4": 2}, "dimensions_of_bonding": 0, "is_polar": false, "nearest_neighbours_Å": {"H–O": 0.99, "H–C": 1.08, "C–O": 1.23, "C–C": 1.36, "Mn–O": 2.08}, "neighbours": {"Mn": "6 O (2 at 2.08, 2 at 2.18 and 2 at 2.21 Å) [MnO₆ octahedron, angles 84 to 96°]", "H1 and H2": "1 O at 0.99 Å, facing 1 O at 1.70 to 1.71 Å (O–H···O 167 to 171°)", "H3, H4, H5, H6 and H7": "1 C at 1.08 to 1.09 Å", "C1 and C9": "2 O at 1.23 to 1.37 Å and 1 C at 1.44 to 1.50 Å", "C2, C3, C4, C6 and C10": "1 H at 1.08 to 1.09 Å and 2 C at 1.36 to 1.42 Å (C–C–C 118 to 121°)", "C5": "1 O at 1.36 Å and 2 C at 1.39 and 1.40 Å", "C7": "3 C (2 at 1.40 and 1 at 1.42 Å)", "C8": "3 C (1 at 1.36, 1 at 1.44 and 1 at 1.50 Å)", "O1": "2 H at 0.99 Å (105° apart) and 1 Mn at 2.18 Å", "O2 and O5": "1 C at 1.23 to 1.26 Å and 1 Mn at 2.08 to 2.21 Å (C–O–Mn 124 to 133°)", "O3": "2 C at 1.36 and 1.37 Å (123° apart)", "O4": "1 C at 1.26 Å"}, "lowest_mixture_of_other_formulas": [{"formula": "H2O", "space_group": "R-3", "share_of_atoms": 0.467, "formation_energy_eV_per_atom": -1.067, "structure_is_from": "the Materials Project"}, {"formula": "C", "share_of_atoms": 0.422}, {"formula": "MnCO3", "space_group": "R-3c", "share_of_atoms": 0.111, "formation_energy_eV_per_atom": -1.782, "structure_is_from": "the Materials Project"}], "energy_above_that_mixture_meV_per_atom": 192}, "measured": ["Measured at an unlisted temperature: a = 6.704 Å, b = 6.980 Å, c = 10.424 Å, α = 93.28°, β = 90.67° and γ = 113.47° (Cui et al., Acta Crystallographica E, 2011; COD 2230480). The relaxed volume is 5.9% smaller. In the measured cell, the relaxed fractional coordinates put every atom but H within 0.11 Å of its measured place, and every H within 0.24 Å. A measured place of H is often rough, above all where it was found with X-rays, which hardly see H and put it too near the atom that it is bonded to.", "Measured: volume 9.92 Å³/atom (293 K, diffraction)."], "structure": {"cell": {"a": 6.58, "b": 6.721, "c": 10.326, "alpha": 94.7, "beta": 90.73, "gamma": 112.52}, "sites": [["Mn", "1a", 0, 0, 0], ["H", "2i", 0.1253, 0.6791, 0.9226], ["H", "2i", 0.1321, 0.4198, 0.0755], ["H", "2i", 0.0893, 0.6876, 0.4589], ["H", "2i", 0.1655, 0.6853, 0.6962], ["H", "2i", 0.1567, 0.1937, 0.3752], ["H", "2i", 0.2233, 0.7068, 0.233], ["H", "2i", 0.4573, 0.2514, 0.2225], ["C", "2i", 0.2274, 0.1916, 0.756], ["C", "2i", 0.2519, 0.7105, 0.4969], ["C", "2i", 0.2951, 0.71, 0.628], ["C", "2i", 0.3222, 0.2228, 0.4105], ["C", "2i", 0.3684, 0.2246, 0.5421], ["C", "2i", 0.3863, 0.7339, 0.2727], ["C", "2i", 0.4201, 0.7414, 0.409], ["C", "2i", 0.4459, 0.2379, 0.8092], ["C", "2i", 0.4898, 0.2481, 0.953], ["C", "2i", 0.4918, 0.2561, 0.326], ["O", "2i", 0.007, 0.2975, 0.1055], ["O", "2i", 0.0585, 0.1542, 0.8161], ["O", "2i", 0.2, 0.1904, 0.6243], ["O", "2i", 0.3232, 0.6242, 0.0015], ["O", "2i", 0.3422, 0.1273, 0.02]], "relaxed_in": "r²SCAN+rVV10", "before_relaxation": {"source": "a measured one from the Crystallography Open Database", "space_group": "P-1", "cell": {"a": 6.704, "b": 6.98, "c": 10.424, "alpha": 93.28, "beta": 90.67, "gamma": 113.47}, "sites": [["Mn", "1a", 0, 0, 0], ["H", "2i", 0.0974, 0.6872, 0.9325], ["H", "2i", 0.11, 0.388, 0.082], ["H", "2i", 0.1155, 0.692, 0.4674], ["H", "2i", 0.186, 0.6912, 0.6842], ["H", "2i", 0.1893, 0.2017, 0.3814], ["H", "2i", 0.2517, 0.7099, 0.2393], ["H", "2i", 0.4685, 0.2562, 0.2399], ["C", "2i", 0.229, 0.1896, 0.7537], ["C", "2i", 0.2542, 0.7119, 0.4972], ["C", "2i", 0.2967, 0.7123, 0.6268], ["C", "2i", 0.3284, 0.224, 0.4117], ["C", "2i", 0.3735, 0.2261, 0.542], ["C", "2i", 0.3892, 0.7349, 0.2736], ["C", "2i", 0.4207, 0.7419, 0.4098], ["C", "2i", 0.4463, 0.2363, 0.8069], ["C", "2i", 0.4883, 0.2473, 0.9506], ["C", "2i", 0.4953, 0.2559, 0.3276], ["O", "2i", 0.0006, 0.2857, 0.0984], ["O", "2i", 0.0619, 0.1493, 0.8126], ["O", "2i", 0.2042, 0.1914, 0.6239], ["O", "2i", 0.3254, 0.6319, 0.0079], ["O", "2i", 0.3401, 0.1338, 0.0189]]}}, "notes_on_the_results": {"notes": ["DFT reaches this structure both by itself and after a learned potential has taken the relaxation's first steps. No distortion of lower symmetry was looked for, except any that an order of spins or orbitals brings, so the crystal may be unstable against one.", "Another state ties with parallel spins, which are shown by convention.", "The lowest orders that were compared lie within 1 meV per magnetic atom of each other, so in this method the crystal would order only below about 10 K, if at all, unless other pairs of spins couple more strongly.", "Its volume ends 6% smaller than in the measured structure from which it began. The calculation leaves out thermal and zero-point expansion.", "The strongest bonds, judged by their lengths, form separate MnH₁₄C₂₀O₁₀ groups, and the shortest contact between those is H–O at 1.70 Å. Between atoms other than H it is O–O at 2.67 Å.", "The magnetic order is undecided, since the lowest states are too close to rank with confidence.", "The gap depends on the order: in r²SCAN+rVV10 and on the same k-points, another state, with opposed spins and no net moment, has a gap that is 0.06 eV wider.", "The band gap is direct, at the zone-boundary point k = (0.5, −0.5, 0). Both edges of the gap belong to the majority spin. Here k is in the reciprocal axes of the conventional cell."]}, "run_times": {"relaxation_and_ground_state": ["The learned potential PET-OMat, first guess at the structure, which DFT may not use (45 atoms): 29 s on 4 vCPUs (AMD EPYC).", "r²SCAN+rVV10 single point, 18 runs (spin-polarised): from 11 s (45 atoms, 32 k-points, light settings) to 92 s (45 atoms, 120 k-points) on 16 vCPUs, summing to 7.3 min.", "r²SCAN+rVV10 relaxation, 7 runs (spin-polarised): from 14 s (45 atoms, 24 k-points, 2 steps) to 71 s (90 atoms, 60 k-points, 2 steps) on 16 vCPUs (AMD EPYC), summing to 4.5 min.", "r²SCAN+rVV10 single point with band energies, 3 runs (45 atoms, 120 k-points, spin-polarised): from 29 s (bands at 24 k-points) to 74 s (bands at 197 k-points) on 16 vCPUs (AMD EPYC), summing to 2.3 min.", "Together these used 3.8 vCPU-hours."]}}